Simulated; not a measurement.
{"formula": "Sc4IrPd2Zn", "space_group": "R-3m", "property": "plasma frequency and Fermi velocity", "method": {"name": "r²SCAN", "program": "The DFT code and BoltzTraP2 26.3.1", "known_error": "In our tests on 28 metals, its plasma frequencies missed the measured ones by 13% in the median and were mostly too high, most of all in the magnets Fe and FeSn, at 1.7 and 2.6 times the measured."}, "notes": ["BoltzTraP2 interpolated the bands from 1030 irreducible k-points. The sums over the Fermi surface are at 300 K, without spin–orbit coupling. The plasma frequency is Drude's, unscreened. All electrons are taken to have one mean free path λ, which isn't calculated. Correlations that make electrons heavier are left out."], "values": {"plasma_frequency_eV": 4.57, "rms_fermi_velocity_1e5_m_per_s": 5.1, "resistivity_times_mean_free_path_1e-16_ohm_m2": 12.8, "lowest_plasma_frequency_eV": 4.51, "highest_plasma_frequency_eV": 4.68, "resistivity_times_mean_free_path_along_best_axis_1e-16_ohm_m2": 12.5, "resistivity_times_mean_free_path_along_worst_axis_1e-16_ohm_m2": 13.0}, "structure": {"cell": {"a": 4.634, "c": 22.843}, "sites": [["Sc", "6c", 0, 0, 0.1212], ["Sc", "6c", 0, 0, 0.3719], ["Ir", "3a", 0, 0, 0], ["Pd", "6c", 0, 0, 0.2485], ["Zn", "3b", 0, 0, 0.5]], "relaxed_in": "r²SCAN", "starting_structure": "a calculated one from the Alexandria database"}, "ground_state": {"method": "r²SCAN", "program": "dft", "energy_above_hull_meV_per_atom": 4, "magnetic_order": "none"}, "notes_on_the_results": {"notes": ["The plasma frequency is 4.51 eV in the ab plane and 4.68 along c, with a root mean square of 4.57. On their own k-mesh, these sums have 0.54 states per eV and atom at the Fermi level.", "The resistivity times λ is 13.0 × 10⁻¹⁶ Ω m² in the ab plane and 12.5 along c, with a harmonic mean of 12.8."]}, "run_times": {"this_property": ["r²SCAN single point with band energies, 2 runs (8 atoms, 392 k-points): 14 s (bands at 58 k-points) and 20 s (bands at 144 k-points) on 4 vCPUs (AMD EPYC).", "r²SCAN single point with band energies, 5 runs (8 atoms, 392 k-points): from 13 s (bands at 320 k-points) to 19 s (bands at 1,030 k-points) on 16 vCPUs (AMD EPYC), summing to 75 s.", "BoltzTraP2, band interpolation and Boltzmann transport, 4 runs (8 atoms, 5 bands): from 6 s (58 irreducible k-points) to 8 s (1,030 irreducible k-points) on 4 vCPUs (AMD EPYC), summing to 27 s.", "Together these used 24 vCPU-minutes."]}}